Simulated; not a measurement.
{"formula": "Dy2OS2", "space_group": "P2_1/c", "property": "point defect", "of": {"defect": "interstitial Dy"}, "method": {"name": "HSE06 supercell at one k-point, with the atoms held where r²SCAN left them after a search in PBEsol, and corrected for its size, with the 4f electrons of Dy held in the core, as many as Dy³⁺ has", "program": "VASP 6.6.1, with our DFT code for the band gap and the permittivities, and pydefect 0.10.1 for the correction", "known_error": "This sort of defect wasn't checked systematically, but donors' levels deeper than 0.1 eV were 0.3 eV from measured ones on average, and anion vacancies' 0.5 eV; any level at which the 4f shell of Dy gains or loses an electron is missing, and so is any charge that needs one."}, "notes": ["Charges from +3 to −1 were calculated, in a supercell of 60 atoms whose images lie 9.7 Å apart. There, at one mean-value k-point, away from Γ, VASP relaxed 17 defect structures with PBEsol, and then, with r²SCAN, the best at each charge that the defect held. A relaxation stops, often at its first step in the second functional, once it is predicted to gain under 4 meV more in the first or 8 meV in the second, and that gain is counted. One that runs out of steps may have up to 50 meV left. The size correction (after Kumagai and Oba) uses a static permittivity of 15.8 to 16.8 by axis.", "Each charge's spin was chosen at a k-point that splits degenerate levels, and in PBEsol unless another came close there, so a higher one may be the true one. Only its likeliest places were calculated, so a lower one may have been missed. Only the nearest neighbours are listed, so longer bonds may be left out.", "The remaining notes are on the crystal's structure and ground state.", "Dy is calculated as trivalent, with its 4f electrons held in the core, so their moment and levels are left out. Its PAW file is pslibrary's, regenerated with an added f projector that was set by agreement with VASP.", "The gap in r²SCAN is usually too narrow, but the 4f levels that are left out, above all Pr's and Tb's, can really lie inside a wide gap, and make the real one narrower still."], "caution": "Some of these results are doubtful; see the notes after them.", "values": {"host_band_gap_eV": 3.54, "stable_charges": [3, 2, 0], "further_charges_may_be_stable": true, "transition_levels": [{"charges": "+3/+2", "above_valence_band_eV": 2.16, "below_conduction_band_eV": 1.38}, {"charges": "+2/0", "above_valence_band_eV": 2.48, "below_conduction_band_eV": 1.07}]}, "structure": {"cell": {"a": 8.256, "b": 6.879, "c": 6.849, "beta": 99.44}, "sites": [["Dy", "4e", 0.0763, 0.1434, 0.3218], ["Dy", "4e", 0.3613, 0.5539, 0.2497], ["O", "4e", 0.1166, 0.0871, 0.6498], ["S", "4e", 0.1801, 0.6344, 0.5754], ["S", "4e", 0.4236, 0.2229, 0.4697]], "relaxed_in": "r²SCAN", "starting_structure": "a measured one from the Crystallography Open Database"}, "ground_state": {"method": "r²SCAN", "program": "our DFT code", "energy_above_hull_meV_per_atom": 9, "magnetic_order_without_4f_moments": "none"}, "notes_on_the_results": {"notes": ["VASP then ran HSE06 on five of the defect's structures and on the perfect cell, with the atoms held. Those are the states that were stable in r²SCAN or might become so, and the hybrid hasn't tested any other charge. The valence-band top is the perfect cell's highest level, moved by r²SCAN's step from its k-point to the true top, and the gap of 3.5 eV is HSE06's by our DFT code. The 4f electrons of Dy are held in the core, so any band edge, level or trapping that they would bring is left out.", "As the Fermi level rises through the gap, the defect's charge goes from +3 to +2, then 0. (+3/+2) lies 2.16 eV above the valence-band top and 1.38 eV below the conduction-band bottom. (+2/0) lies 2.48 eV above the valence-band top and 1.07 eV below the conduction-band bottom. It takes more than one electron at once, but there the charge +1 lies 0.08 eV higher, so near that a negative U isn't shown. No negative state was found to be stable in the gap (though the crossing (0/−1) lies only 0.12 eV inside the conduction band).", "Counting from the valence-band top, the study from r²SCAN's energies, in the same gap, has (+3/+2) at 2.17 eV; (+2/0) at 2.53 eV.", "At a charge of +3, it has 1 O at 2.26 Å and 4 S at 2.51 to 2.63 Å, and one Dy atom has moved 0.8 Å away from it. At a charge of +2, with one unpaired electron and 70% of the atoms' spin on two Dy, it has 1 O at 2.29 Å and 4 S at 2.56 to 2.70 Å, and one Dy atom has moved 0.8 Å away from it. At a charge of 0, with three unpaired electrons and 40% of the atoms' spin on one Dy, it has 5 S at 2.53 to 3.00 Å and 2 Dy at 3.00 to 3.04 Å, and one S atom has moved 1.0 Å away from it.", "In r²SCAN another spin lay about as low at a charge of 0. The hybrid wasn't run with that spin, so such a charge may be more stable than it seems here.", "HSE06 often makes so wide a gap too narrow, by a few tenths of an eV or, in the widest, by over 2 eV, so levels may lie further from one edge or both than is given, and one just inside the true gap may be missed."]}, "run_times": {"this_property": ["Our DFT code, r²SCAN single point (20 atoms, 30 k-points): 12 s on 4 vCPUs (AMD EPYC).", "Our DFT code, HSE06 single point with band energies (20 atoms, 30 k-points, bands at 1 k-point): 2.5 min on 16 vCPUs (AMD EPYC).", "Our DFT code, r²SCAN single point with band energies (20 atoms, 54 k-points, bands at 4 k-points): 19 s on 4 vCPUs (AMD EPYC).", "Our DFT code, r²SCAN DFPT Γ-point phonons, permittivity and Born charges with their ground state (20 atoms, 30 k-points, 288-point k-mesh for the field's response in a reduced basis): 11 min on 16 vCPUs (AMD EPYC).", "pydefect, finite-size charge corrections, 22 runs: 2 to 3 s each on 4 vCPUs, summing to 54 s.", "Its runs, timed or not, include those on the perfect crystal, and the semilocal search for the defect's structures."]}}